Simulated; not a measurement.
{"formula": "LaAgOTe", "space_group": "P4/nmm", "property": "point defect", "of": {"defect": "La vacancy"}, "method": {"name": "r²SCAN supercell at one k-point, searched from several starting structures in PBEsol, corrected for its size, and set against HSE06's band edges", "program": "VASP 6.6.1, with our DFT code for the band edges and the permittivity, and pydefect 0.10.1 for the correction"}, "notes": ["Charges from +1 to −3 were calculated, in a supercell of 48 atoms whose images lie 9.5 Å apart. There, at one mean-value k-point, away from Γ, VASP relaxed 20 defect structures with PBEsol, and then, with r²SCAN, the best at each charge that the defect held. A relaxation stops, often at its first step in the second functional, once it is predicted to gain under 4 meV more in the first or 8 meV in the second, and that gain is counted. One that runs out of steps may have up to 50 meV left. The size correction (after Kumagai and Oba) uses a static permittivity of 17 to 21 by axis.", "At a charge of −1 or above, the vacancy's holes can bond the anions around it in many ways. So further starting structures brought those anions together, or moved one towards the empty site. The most promising new structures, if any, were also relaxed in r²SCAN, and count where it finds them clearly lower. A still lower one isn't ruled out. Much of the conduction-band bottom lies on La, whose 4f levels r²SCAN misplaces, so the defect's levels are less sure than usual.", "The remaining notes are on the crystal's structure and ground state.", "r²SCAN puts Cu's and Ag's filled d levels too high, so such a compound's gap is typically 0.6 to 1.1 eV too narrow, and can close.", "With spin–orbit coupling a gap in r²SCAN is usually too narrow, so it needn't be nearer the real one than the gap without."], "caution": "Some of these results are doubtful; see the notes after them.", "structure": {"origin_choice": 2, "cell": {"a": 4.236, "c": 9.983}, "sites": [["Ag", "2a", 0.75, 0.25, 0], ["La", "2c", 0.25, 0.25, 0.3838], ["O", "2b", 0.75, 0.25, 0.5], ["Te", "2c", 0.25, 0.25, 0.802]], "relaxed_in": "r²SCAN", "starting_structure": "a calculated one, made by putting other elements into a structure from the Materials Project or the Crystallography Open Database and relaxing it with the learned potential PET-OMat"}, "values": {"host_band_gap_eV": 2.4, "stable_charges": [0, -1, -2, -3], "transition_levels": [{"charges": "0/-1", "above_valence_band_eV": 0.03, "below_conduction_band_eV": 2.37, "kind": "shallow acceptor"}, {"charges": "-1/-2", "above_valence_band_eV": 0.1, "below_conduction_band_eV": 2.3, "kind": "shallow acceptor"}, {"charges": "-2/-3", "above_valence_band_eV": 0.23, "below_conduction_band_eV": 2.17, "kind": "shallow acceptor"}], "formation_energy_with_fermi_level_at_valence_band_top_eV": {"0": 2.73, "-1": 2.76, "-2": 2.86, "-3": 3.09}, "formation_energy_with_fermi_level_in_mid_gap_eV": -0.51, "growth_for_these_energies": {"favours_the_defect": "most", "chemical_potentials_from_elements_at_0_K_eV": {"La": -6.23}, "in_equilibrium_with": ["elemental Te", "solid Ag₂Te from our own calculations", "solid La₆TeO₁₂ (structure by analogy)"]}, "opposite_growth": {"chemical_potentials_from_elements_at_0_K_eV": {"La": -4.16}, "in_equilibrium_with": ["elemental Ag", "solid La₂O₂Te from the Materials Project", "solid LaAgTe₂ from Alexandria"], "adds_to_formation_energy_eV": 2.06}}, "ground_state": {"method": "r²SCAN", "program": "our DFT code", "energy_above_hull_meV_per_atom": 0, "magnetic_order": "none"}, "notes_on_the_results": {"notes": ["Aligned by the mean electrostatic potential, HSE06's valence-band top lies 0.30 eV below r²SCAN's, and its conduction-band bottom 0.08 eV above r²SCAN's, whose gap is 2.01 eV with the supercell's settings. These values leave out spin–orbit coupling, which narrows the ground state's gap by 0.23 eV. Unless it is said below, a deep level stays put while those edges move, so its depth changes by that edge's shift.", "The level (0/−1) is shallow: no deeper state of its hole was found by a search that began in PBEsol, and a hydrogen-like model with a calculated band mass of 0.71 free-electron masses binds it by roughly 0.025 eV. The level (−1/−2) is shallow: no deeper state of its hole was found by a search that began in PBEsol, and a hydrogen-like model with a calculated band mass of 0.71 free-electron masses binds it by roughly 0.1 eV. The level (−2/−3) is shallow: no deeper state of its hole was found by a search that began in PBEsol, and a hydrogen-like model with a calculated band mass of 0.71 free-electron masses binds it by roughly 0.23 eV.", "At a charge of −3, its 4 nearest O (at first 2.41 Å away) move about 0.3 Å outwards.", "With the Fermi level at the valence-band top, the formation energy is 8.60 eV at a charge of +1. By these runs that charge is never stable, and in a larger cell the defect may not keep it.", "O₂ is taken as no richer than at 1000 K and 1 bar, and all else is at 0 K. With the Fermi level less than 1.37 eV below the conduction-band bottom its energy is below zero, so it would form until it had pushed the Fermi level back.", "The size correction reaches 2.0 eV, so the energy at a charge of −3 is less sure."], "on_the_method": {"known_error": "This sort of defect wasn't checked systematically, but donors' levels deeper than 0.1 eV were 0.4 eV from measured ones on average, and anion vacancies' 0.6 eV; formation energies were 0.5 eV off for Schottky and Frenkel pairs, nearly all in halides, and a like calculation of neutral oxygen vacancies was 0.8 eV off."}}, "run_times": {"this_property": ["Our DFT code, r²SCAN single point (8 atoms, 64 k-points): 4 s on 4 vCPUs (AMD EPYC).", "Our DFT code, HSE06 single point with band energies (8 atoms, 64 k-points, bands at 2 k-points): 66 s on 16 vCPUs (Intel Xeon).", "Our DFT code, r²SCAN single point with band energies (8 atoms, 147 k-points, bands at 4 k-points): 6 s on 4 vCPUs (AMD EPYC).", "Our DFT code, r²SCAN DFPT Γ-point phonons, permittivity and Born charges with their ground state (8 atoms, 100 k-points, further k-points of its own for the field's response): 32 s on 16 vCPUs (AMD EPYC).", "pydefect, finite-size charge corrections, 22 runs: 2 to 4 s each on 4 vCPUs, summing to 62 s.", "Its runs, timed or not, include those on the perfect crystal, and any on an element, but not those behind its hull of competing phases."]}}